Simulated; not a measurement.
{"formula": "Pt3Al", "space_group": "I4/mcm", "property": "Raman spectrum", "method": {"name": "harmonic modes at Γ, from force constants by perturbation theory in r²SCAN", "program": "The DFT code, with our own scripts for the modes and their symmetries", "known_error": "In our tests on 8 metals, half of 23 measured Raman lines were met within 2.1%, but three were 13 to 15% off."}, "notes": ["The lines' areas aren't calculated.", "The k-points can move a metal's low modes far: in our tests a denser mesh raised one by half in one metal, and made a large imaginary one real in another.", "Wavevectors q are in the reciprocal axes of the conventional cell.", "The values leave out spin–orbit coupling."], "caution": "Some of these results are doubtful; see the notes after them.", "structure": {"cell": {"a": 5.469, "c": 7.894}, "sites": [["Pt", "4a", 0, 0, 0.25], ["Pt", "8h", 0.2089, 0.7089, 0], ["Al", "4b", 0, 0.5, 0.25]], "relaxed_in": "r²SCAN", "starting_structure": "a calculated one from the Materials Project"}, "values": {"lines_allowed_by_symmetry": 7, "strongest_line_cm-1": null, "strongest_line_percent_of_area": null, "strongest_line_efficiency_1e-9_per_cm_per_sr": null, "total_efficiency_1e-9_per_cm_per_sr": null, "lines": [{"frequency_cm-1": 56, "symmetry": "A1g", "kinetic_energy_and_motion": "Pt 100%"}, {"frequency_cm-1": 58, "symmetry": "Eg", "kinetic_energy_and_motion": "Pt 99%"}, {"frequency_cm-1": 108, "symmetry": "B1g", "kinetic_energy_and_motion": "Pt 100%"}, {"frequency_cm-1": 119, "symmetry": "Eg", "kinetic_energy_and_motion": "Pt 75%, Al 25%"}, {"frequency_cm-1": 141, "symmetry": "B2g", "kinetic_energy_and_motion": "Pt 88%"}, {"frequency_cm-1": 239, "symmetry": "Eg", "kinetic_energy_and_motion": "Al 73%, Pt 27%"}, {"frequency_cm-1": 310, "symmetry": "B2g", "kinetic_energy_and_motion": "Al 88%"}], "optical_modes_by_where_symmetry_allows_them": {"Raman": "A1g + B1g + 2B2g + 3Eg", "infrared": "2A2u + 3Eu", "neither Raman nor infrared": "2A2g + B1u"}}, "ground_state": {"method": "r²SCAN", "program": "dft", "energy_above_hull_meV_per_atom": 0, "magnetic_order": "none"}, "notes_on_the_results": {"notes": ["In r²SCAN the crystal has no gap, so any laser would be in resonance.", "Its harmonic spectrum, by frozen waves, has a mode of 38i cm⁻¹ at the zone-boundary point q = (0, 0, 1), so the crystal may distort at 0 K, and all of this is for the undistorted structure."]}, "run_times": {"this_property": ["r²SCAN DFPT Γ-point phonons with their ground state (8 atoms, 9×9×9 k-mesh): 5.8 min on 16 vCPUs (AMD EPYC)."]}}